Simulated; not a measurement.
{"formula": "TaSi2", "space_group": "P6_222", "property": "surface energy and work function", "of": {"face": "(1 0 -1 0)", "terminations": ["Ta, with 2 Si at 0.66 Å beneath it as cut", "2 Si, with Si at 0.66 Å beneath it as cut"]}, "method": {"name": "r²SCAN on a slab", "program": "dft", "known_error": "In our r²SCAN tests, work functions were 0.2 eV too low on average and up to 0.7 (37 faces of 16 crystals), and five elements' mean surface energies within 21% of measurement; compounds' are untested."}, "notes": ["The surface stress is rough: in our test on one face of a metal, it went from 0.8 to 1.9 N/m with the mesh and the thickness.", "The cut breaks 28.7 Ta–Si (2.60 to 2.83 Å), 22.3 Si–Si (2.55 to 2.83 Å) and 6.4 Ta–Ta (3.24 Å) bonds per nm², for the two new faces together.", "The slab's two sides differ, so its energy and stress are their means, and any pair of numbers is in the order of the terminations.", "The slab is bare and stoichiometric. A learned potential (PET-OMat) chose its cut and starting positions, from which r²SCAN relaxed it, with its middle held. A reconstruction may have been missed, and no other thickness was tried.", "The values leave out spin–orbit coupling."], "values": {"mean_surface_energy_J_per_m2": 2.42, "work_function_eV": [3.78, 4.47], "mean_tensile_surface_stress_averaged_over_directions_N_per_m": 1.2, "outer_atoms_move_out_from_slab_middle_A": [{"Ta": -0.28}, {"Si": -0.23}]}, "measured": ["Measured on TaSi2 (P6222): work function 4.71 eV (298 K)."], "structure": {"cell": {"a": 4.78, "c": 6.555}, "sites": [["Ta", "3c", 0.5, 0, 0], ["Si", "6i", 0.1583, 0.3166, 0]], "relaxed_in": "r²SCAN", "starting_structure": "a calculated one from the Materials Project", "slab": {"atoms": 27, "thickness_A": 12.4, "surface_cell": {"a": 4.78, "b": 6.55, "gamma": 90.0}}}, "ground_state": {"method": "r²SCAN", "program": "dft", "energy_above_hull_meV_per_atom": 0, "magnetic_order": "none"}, "notes_on_the_results": {"notes": ["Another cut of this face gives 2.4 J/m²."]}, "run_times": {"this_property": ["The learned potential PET-OMat, screening and relaxations of candidate slabs, 4 runs (at most 112 atoms): from 34 s (1 face) to 2.2 min (14 faces) on 16 vCPUs, summing to 4.3 min.", "r²SCAN relaxation in a fixed cell, 5 runs (cell with vacuum): from 49 s (18 atoms, 64 k-points, 8 steps) to 7.8 min (54 atoms, 24 k-points, 7 steps) on 16 vCPUs, summing to 18 min.", "r²SCAN single point, 6 runs: from 28 s (18 atoms, 144 k-points, cell with vacuum) to 2.2 min (54 atoms, 60 k-points, cell with vacuum) on 16 vCPUs (AMD EPYC), summing to 6.2 min.", "r²SCAN single point, 3 runs (9 atoms): from 30 s (1,440 k-points) to 2.9 min (1,596 k-points) on 4 vCPUs (Intel Xeon), summing to 5.3 min.", "Together these used 7.9 vCPU-hours.", "These runs were for 5 cuts of its faces together."]}}